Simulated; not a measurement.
{"formula": "Sr3In2O5F2", "space_group": "I4/mmm", "property": "spin–orbit splittings at the band edges", "method": {"name": "r²SCAN with spin–orbit coupling", "program": "dft", "known_error": "In our tests on 11 semiconductors with no atom heavier than tellurium, r²SCAN's split-off energies were typically 5% under the measured ones (in Carrier and Wei, arXiv:cond-mat/0403409), while its gaps are usually too narrow, and its spin splittings have had only one test against measurement (Sakano et al., arXiv:1205.3005)."}, "notes": ["The bands, and so the gap, were made self-consistent with spin–orbit coupling, with no atom moved.", "The crystal has an inversion, which with time reversal keeps every level twofold, so no band's spins are split.", "Coordinates of k are in the reciprocal axes of the conventional cell.", "The remaining notes are on the crystal's structure and ground state.", "The gap of an oxide of Zn, Cd, In or tetravalent Sn in r²SCAN is often half the real one."], "structure": {"cell": {"a": 4.146, "c": 21.569}, "sites": [["Sr", "2a", 0, 0, 0], ["Sr", "4e", 0, 0, 0.1762], ["In", "4e", 0, 0, 0.4036], ["O", "2b", 0, 0, 0.5], ["O", "8g", 0, 0.5, 0.1089], ["F", "4e", 0, 0, 0.2893]], "relaxed_in": "r²SCAN", "starting_structure": "a guess, made by putting other elements into a known structure and scaling its cell"}, "values": {"r²SCAN_gap_without_the_coupling_eV": 2.39, "r²SCAN_gap_with_the_coupling_eV": 2.39, "valence_top_at": "near k = (0.5, 0.5, 0.08)", "conduction_bottom_at": "Γ", "valence_spin_splitting_meV": 0, "valence_spin_splitting_coefficient_α_eV_Å": 0, "conduction_spin_splitting_meV": 0, "conduction_spin_splitting_coefficient_α_eV_Å": 0}, "ground_state": {"method": "r²SCAN", "program": "dft", "energy_above_hull_meV_per_atom": 108, "magnetic_order": "none"}, "notes_on_the_results": {"notes": ["Without the coupling, neither edge is a threefold level that lies clear of the other bands, so no split-off energy is given."]}, "run_times": {"this_property": ["r²SCAN+SOC single point with band energies (12 atoms, 64 k-points, with a search for the band edges over many further k-points): 11 s on 16 vCPUs (AMD EPYC)."]}}